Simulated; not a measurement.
{"formula": "La4Ge3Si", "space_group": "Pmm2", "property": "magnetic moments under pressure", "method": {"name": "r²SCAN, from cells of slightly less and more volume with the shape and atoms relaxed, at 0 K", "program": "dft", "known_error": "In our tests of r²SCAN on three strongly magnetic metals, the net moment's fall with pressure was within 12% of the measured one in two of them, but three times too small in YFe₂, and in 29 crystals whose d ln m/d ln V was 1 or more, another meta-GGA found no magnetic order in half, and typically differed by a factor of two in the rest."}, "notes": ["The remaining notes are on the crystal's structure and ground state.", "r²SCAN can give a metal moments that are too large, or that the real one lacks, and can choose the wrong order."], "caution": "The crystal's structure or ground state is in some doubt; see the notes after the results.", "values": {"log_moment_slope_with_log_volume": 0.06, "hydrostatic_bulk_modulus_GPa": 67.2}, "structure": {"cell": {"a": 4.095, "b": 4.582, "c": 11.403}, "sites": [["La", "1a", 0, 0, 0], ["La", "1b", 0, 0.5, 0.5007], ["La", "1c", 0.5, 0, 0.7196], ["La", "1d", 0.5, 0.5, 0.217], ["Ge", "1a", 0, 0, 0.2849], ["Ge", "1b", 0, 0.5, 0.789], ["Ge", "1c", 0.5, 0, 0.4343], ["Si", "1d", 0.5, 0.5, 0.9306]], "relaxed_in": "r²SCAN", "starting_structure": "a guess, made by putting other elements into another crystal's structure, and relaxing or resizing it with learned potentials"}, "ground_state": {"method": "r²SCAN", "program": "dft", "energy_above_hull_meV_per_atom": 23, "magnetic_order": "ferrimagnetic", "kind_of_order_is_decided_in_this_method": false}, "notes_on_the_results": {"notes": ["With 2% less and more volume (steps of 0.02 in ln V), and the shape and atoms relaxed, in the same magnetic order, the pressure changes by +1.40 and −1.29 GPa, which is a bulk modulus of 67.2 GPa. Each 1% of volume changes a by 0.39%, b by 0.27% and c by 0.34%.", "The integral of the spin density's size, which is 0.23 μB per atom, changes by −0.13% when squeezed and by +0.12% when stretched, so d ln m/d ln V is 0.06. The net moment changes by −0.001 and 0.000 μB per formula unit.", "The remaining notes are on the crystal's structure and ground state.", "The magnetic order is undecided, since a rougher run with opposed spins, which are slight within the atomic spheres, ended near or below parallel spins and wasn't followed up."]}, "run_times": {"this_property": ["r²SCAN relaxation in a fixed cell, 6 runs (8 atoms, 432 k-points, spin-polarised): from 24 s (1 step) to 86 s (4 steps) on 16 vCPUs (AMD EPYC), summing to 6.0 min."]}}